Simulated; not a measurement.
{"step": "SiF4* → SiF3* + F*", "face": "HfSi(210)", "about": "Part of a network of reactions for the thermal atomic layer deposition of HfSi on itself. The slab was cut from the crystal at rev-vdW-DF2's lattice (a = 6.878, b = 3.778, c = 5.234 Å), and is 6.0 Å thick, with its lowest 42% of atoms held and Si outermost. In rev-vdW-DF2 it had the lowest surface energy of 39 endings of 9 low-index faces that aren't polar, each in its smallest cell, at chemical potentials midway between those of the film's equilibria with its two neighbouring solids. In rev-vdW-DF2's tests of this slab with Cl, CO and an adatom, a finer k-mesh than the energies' moved an energy of adsorption by up to 0.004 eV (0.2%), a wider cell (where the site was the same) by 0.009 eV (0.5%), and more held layers by 0.07 eV (4.1%), where the percentages are of those energies' mean size.", "method": "Plane-wave PAW DFT in our DFT code. rev-vdW-DF2 made the structures and vibrations, from starts that learned potentials proposed, and r²SCAN+rVV10, optB88-vdW and RPBE are single points on those structures. optB88-vdW is close kin to rev-vdW-DF2, so their agreement shows little, and RPBE has no dispersion, so it binds large fragments too weakly. A star marks what is adsorbed. Each fragment is alone in its cell on a clean face, where a film that grows is crowded and rough. Energies are electronic, with no zero-point energy unless they say so. The slab is Hf24Si24, with its lowest 20 atoms held, in a cell of 1.07 nm² by 22.5 Å, with a dipole correction. Its k-mesh is 2×2 shifted for structures and 3×3 for energies, which are extrapolated from a Gaussian smearing of 0.2 eV. Each energy had a search for lower electronic states. rev-vdW-DF2's also tested for a magnet, and the other methods have spin only where it found one. Wavenumbers are with the slab held still, so by the reduced mass the stretch of a bond to one of its atoms is too low, by up to about half where that atom is much the lighter. Reactants and products are each at their lowest found, and apart, from runs that aren't among those timed here. For a metal complex that any cycle doses, a whole silane, H2, O2, O3 and N2O, that is only among the forms in which it lands from the gas. Free molecules and solids were relaxed in rev-vdW-DF2 too, in cells and meshes of their own, and each method has one cutoff for them and the slab. Atoms count as bonded within 1.22 times the sum of their covalent radii plus 0.1 Å, and hollows of different stacking aren't told apart.", "search": "The learned potential PET-MAD began 18 scans and 40 guesses with the bonds half made, and refined the lowest, which it also tried at 24 other places. Another learned potential climbed from 32 copies of the lowest tops. DFT tried 3 of the lowest paths, and a lower one may exist. Moves between sites and conformers are taken to be faster than the step. One calculator jumped between all these structures, which is the likely cause of any warning on its trajectory's energy.", "known_errors": ["Against 15 barriers of small molecules on Ru, Rh, Ir and NiAl, derived from measurements (three are those of functionals that match molecular beams, one of them RPBE), the mean absolute error was 0.41 eV (46% of the mean size) in rev-vdW-DF2, 0.50 (55%) in r²SCAN+rVV10, 0.35 (39%) in optB88-vdW and 0.16 (18%) in RPBE. On average rev-vdW-DF2 put the 7 from the gas 0.56 eV (77%) too low, the 5 splittings on the surface 0.29 eV (31%) too low and the 3 recombinations 0.28 eV (22%) too high. In rev-vdW-DF2, 29 differences between them of over 0.2 eV (0.87 on average) were 58% off, and 86% had the right sign. So rev-vdW-DF2 missed our pass mark (0.2 eV and 25%, with differences under 50% off and 85% right in sign). RPBE met it. Trends between faces are barely tested. No measured case had a halogen, a precursor or a large ligand, or was on Mo or a silicide.", "A random 162 steps were searched again on PET-MAD alone, about three times as hard and from another seed. In rev-vdW-DF2 its top was over 0.1 eV lower (about 14% of a typical barrier) in 24, and that much higher in 11. Only 10 of the lower ones were converged saddles that lead to the products, and those were at most 0.5 eV lower.", "As a test of the program alone, VASP made r²SCAN+rVV10 single points on the same structures for 1099 steps of smaller fragments without spin. Its barriers differed from our DFT code's by a mean 0.004 eV (0.6% of their mean size), and by at most 0.03."], "outcome": "The top is a saddle that was converged on DFT's forces, with a negative curvature along its mode. DFT relaxations from its two sides gave the structures before and after it. Those could stop at 0.05 eV/Å, so either may be a shelf and no true minimum. It's the highest point of a path of several stages, not all of which DFT followed. The reactants are still whole on both sides of this saddle, so it only changes how they're bound. A further search went on from there towards the products, and its top lies 0.60 eV lower in rev-vdW-DF2.", "top_above_the_reactants_eV": {"rev-vdW-DF2": 0.15, "r²SCAN+rVV10": 0.16, "optB88-vdW": 0.17, "RPBE": 0.35, "range": "0.20 eV, 96% of their mean size (0.02 eV without RPBE)"}, "top_above_the_free_molecule_eV": {"rev-vdW-DF2": -0.22, "r²SCAN+rVV10": -0.33, "optB88-vdW": -0.29, "RPBE": 0.43, "range": "0.76 eV, 239% of their mean size (0.11 eV without RPBE)", "signs": "differ, but only by RPBE's"}, "reaction_energy_eV": {"rev-vdW-DF2": -1.02, "r²SCAN+rVV10": -0.84, "optB88-vdW": -1.04, "RPBE": -0.75, "range": "0.29 eV, 32% of their mean size (0.20 eV without RPBE)", "signs": "agree"}, "rates": {"about": "By transition-state theory, at kT/h over the highest in free energy of the top and the two sides, with no tunnelling, diffusion or count of equivalent paths. Where two fragments meet, a constant is per site, and is to be multiplied by both coverages. The adsorbate's atoms vibrate harmonically on a rigid slab, with imaginary modes and those under 50 cm⁻¹ raised to that, which understates the entropy of what is loosely bound.", "°C": [200, 300, 400], "forward": {"rev-vdW-DF2_zero_point_change_to_the_top_eV": -0.03, "rev-vdW-DF2_prefactor_over_the_top_at_300_°C_per_s": "6.7e+11", "log10_rate_constant_per_s": {"rev-vdW-DF2": [10.5, 10.8, 10.9], "r²SCAN+rVV10": [10.4, 10.7, 10.9], "optB88-vdW": [10.4, 10.6, 10.8], "RPBE": [8.3, 9.0, 9.4], "range": [2.2, 1.8, 1.5], "range_without_RPBE": [0.1, 0.2, 0.1]}}, "backward": {"rev-vdW-DF2_zero_point_change_to_the_top_eV": 0.04, "rev-vdW-DF2_prefactor_over_the_top_at_300_°C_per_s": "4.0e+12", "log10_rate_constant_per_s": {"rev-vdW-DF2": [-0.2, 2.0, 3.6], "r²SCAN+rVV10": [1.6, 3.5, 4.8], "optB88-vdW": [-0.6, 1.7, 3.3], "RPBE": [0.5, 2.6, 4.0], "range": [2.2, 1.8, 1.5], "range_without_RPBE": [2.2, 1.8, 1.5]}}, "from_the_gas": {"about": "Of an ideal gas that is trapped at every collision, and then either leaves or takes this step, on 15 sites a nm².", "collisions_per_site_and_s_at_10_Pa": [7900.0, 7200.0, 6600.0], "log10_chance_per_collision": {"rev-vdW-DF2": [-1.2, -1.5, -1.6], "r²SCAN+rVV10": [-0.3, -0.6, -0.8], "optB88-vdW": [-0.6, -0.9, -1.2], "RPBE": [-8.2, -7.2, -6.5], "range": [7.9, 6.6, 5.7], "range_without_RPBE": [0.9, 0.9, 0.8]}}}, "in_rev-vdW-DF2": {"apart": {"SiF4*": "F to 1 Hf", "F*": "F to 1 Hf", "SiF3*": "F to 1 Hf (×2); Si to 2 Hf"}, "along_the_path": {"before": {"eV_against_the_top_on_the_structures_mesh": -0.14, "parting_Si2–F3_Å": 1.6, "bonded": "F to 1 Hf"}, "top": {"eV_against_the_top_on_the_structures_mesh": 0.0, "parting_Si2–F3_Å": 1.67, "bonded": "Si to 1 Hf and 1 Si; F to 1 Hf (×2)"}, "after": {"eV_against_the_top_on_the_structures_mesh": -0.27, "parting_Si2–F3_Å": 1.79, "bonded": "Si to 2 Hf and 1 Si; F to 1 Hf (×2)"}}, "at_the_top": {"bonds_to_the_slab_Å": {"Si2–Si(s)": [2.87], "Si2–Hf(s)": [3.35], "F3–Hf(s)": [2.31], "F5–Hf(s)": [2.58]}, "own_bonds_Å": {"F1–Si2": 1.6, "Si2–F3": 1.67, "Si2–F4": 1.59, "Si2–F5": 1.63}, "bader_charge_e": -0.36, "bader_charges_e": {"F1": -0.83, "Si2": 3.11, "F3": -0.88, "F4": -0.86, "F5": -0.9}, "work_function_eV": {"clean": 4.4, "with_it": 4.83}, "d_band_centre_of_the_bonded_atoms_when_clean_eV": 1.42, "largest_move_of_a_slab_atom_Å": 0.07, "wavenumbers_cm-1": "45i 42 61 71 100 145 186 226 318 371 414 603 790 851 913", "structure_Å": "F1 0.00 0.00 3.74; Si2 0.29 0.79 2.38; F3 -1.31 0.83 1.92; F4 0.90 2.14 2.95; F5 1.31 -0.30 1.74; Hf(s) -1.62 0.94 -0.37; Si(s) 0.69 2.29 -0.03; Hf(s) 1.41 -0.44 -0.83"}}, "notes": ["SiF4* is taken as it lands from the gas, with no full bond from its Si to the slab. A form with one may be much lower, and may be the one in which it lands on another face."], "run_times": ["a search for a fragment's poses with the learned potential PET-MAD (53 atoms): 262 s on 16 vCPUs (Intel Xeon).", "a search for a step's saddles with the learned potential PET-MAD, 2 runs (53 atoms): 474 to 1,407 s each on 16 vCPUs (AMD EPYC).", "rev-vdW-DF2 search for a saddle and its ends in our DFT code, with the learned potential PET-MAD choosing the steps, 3 runs (53 atoms): 603 to 1,693 s each on 16 vCPUs (AMD EPYC, Intel Xeon).", "rev-vdW-DF2 relaxation of a slab in our DFT code (48 atoms): 69 s on 16 vCPUs (Intel Xeon).", "rev-vdW-DF2 single point on a slab in our DFT code, with a search for lower electronic states, 3 runs (48 to 53 atoms): 25 to 248 s each on 16 vCPUs (AMD EPYC, Intel Xeon).", "r²SCAN+rVV10 single point on a slab in our DFT code, with a search for lower electronic states, 2 runs (48 to 53 atoms): 90 to 200 s each on 16 vCPUs (AMD EPYC, Intel Xeon).", "optB88-vdW single point on a slab in our DFT code, with a search for lower electronic states, 2 runs (48 to 53 atoms): 38 to 50 s each on 16 vCPUs (AMD EPYC, Intel Xeon).", "RPBE single point on a slab in our DFT code, with a search for lower electronic states, 2 runs (48 to 53 atoms): 24 to 31 s each on 16 vCPUs (AMD EPYC).", "searches for saddles and their ends with a learned potential, and not DFT (53 atoms): 24 s on one shared H100.", "rev-vdW-DF2 force constants of an adsorbate by finite differences in our DFT code (53 atoms): 380 s on 16 vCPUs (Intel Xeon)."]}